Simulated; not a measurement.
{"formula": "AuU(PO4)2", "space_group": "C2/m", "property": "effective masses", "method": {"name": "r²SCAN+U without spin–orbit coupling or phonons, as the bare bands' conductivity masses, averaged over each edge's carriers at 300 K", "program": "The DFT code and BoltzTraP2 26.3.1"}, "notes": ["A carrier's mass is the harmonic mean over directions.", "The distance to the next band is the least at one k-point, among the states within 0.1 eV of the edge.", "The masses are averaged over magnetic domains.", "The moments are held in their order, which a real crystal may have lost at 300 K. Another order, even of nearly the same energy, can halve or double a heavy mass.", "Values are capped at 50 mₑ. A heavier mass is only rough, and the interpolation's noise can make it far too light.", "These masses can depend strongly on the U, and with the same U two codes differed by a quarter in one of our tests. Real carriers in such a crystal may hop as small polarons, which are left out.", "In reality an actinide's 5f bands are much changed by spin–orbit coupling and by correlation, which are left out, so the figures for any edge that is made of them are only a rough guide.", "The remaining notes are on the crystal's structure and ground state.", "The ground state's moments on uranium are the spins alone, without the orbital moments that spin–orbit coupling brings. The real moments on uranium, and their order, may be quite different, or they may vanish.", "In our tests on UO₂, CeO₂ and CeF₃, the gap in r²SCAN+U was about 1 to 3 eV too narrow (against the measured gaps in Chen and Kaltsoyannis, J. Phys. Chem. C 126, 11426, 2022; Lukens et al., Chemical Science, 2023; and Itoh et al., Journal of Luminescence, 2009).", "With spin–orbit coupling a gap in r²SCAN+U is usually too narrow, so it needn't be nearer the real one than the gap without.", "r²SCAN+U can choose the wrong magnetic order, or give one to a crystal that really has none."], "caution": "Some of these results are doubtful; see the notes after them.", "values": {"electron_mass_mₑ": 5.3, "electron_masses_by_direction_mₑ": {"along a": 2.5, "along b": 6.3, "normal to the ab plane": "over 50"}, "electron_density_of_states_mass_mₑ": 7.3, "effective_density_of_conduction_states_at_300_K_per_cm3": 5e+20, "distance_to_the_next_conduction_band_of_its_spin_eV": 0.05, "hole_mass_mₑ": 29, "hole_masses_by_direction_mₑ": {"along b": 15, "at 13° from [101]": 38, "at 7° from [10−1]": "over 50"}, "hole_density_of_states_mass_mₑ": 19, "effective_density_of_valence_states_at_300_K_per_cm3": 2.1e+21, "distance_to_the_next_valence_band_of_its_spin_eV": 0.0}, "structure": {"cell": {"a": 9.405, "b": 5.584, "c": 8.459, "beta": 105.36}, "sites": [["Au", "2a", 0, 0, 0], ["U", "2c", 0, 0, 0.5], ["P", "4i", 0.2936, 0, 0.287], ["O", "4i", 0.1853, 0, 0.3972], ["O", "4i", 0.2176, 0, 0.107], ["O", "8j", 0.106, 0.2772, 0.6657]], "relaxed_in": "r²SCAN+U (U = 1 eV on uranium)", "starting_structure": "a calculated one from the Alexandria database"}, "ground_state": {"method": "r²SCAN+U", "program": "dft", "energy_above_hull_meV_per_atom": 39, "magnetic_order": "antiferromagnetic", "kind_of_order_is_decided_in_this_method": false}, "notes_on_the_results": {"notes": ["Electrons: 2.45 mₑ along a, 6.26 along b and 410 normal to the ab plane, with a harmonic mean of 5.26. Their density-of-states mass, with all bands and valleys, is 7.31 mₑ. At the edge's own wavevector, the next band of its spin lies 0.12 eV higher. Among the states within 0.1 eV of the edge, that vertical distance falls to about 0.05 eV.", "Holes: 14.7 mₑ along b, 38.0 at 13° from [101] and 98 at 7° from [10−1], with a harmonic mean of 28.7. Their density-of-states mass, with all bands and valleys, is 19.4 mₑ. At the edge's own wavevector, the next band of its spin lies 0.05 eV lower. Among the states within 0.1 eV of the edge, that vertical distance falls to zero.", "The gap of these bands, 1.51 eV, is well under HSE06's, 2.53, so their edges may be other states than the real ones, or have other shapes.", "The magnetic cell is twice as large as the crystal's primitive cell. That folds the bands, so the next band can be the same one, brought from another wavevector.", "The remaining notes are on the crystal's structure and ground state.", "The magnetic order is undecided, since the lowest states are too close to rank with confidence.", "The gap depends on the order: in r²SCAN+U and on the same k-points, another state, with a net moment of 1.0 μB per formula unit, has a gap that is 0.08 eV narrower."], "on_the_method": {"known_error": "We have no test on magnets or on bands as narrow as its electrons' and holes', whose masses depend strongly on the functional and the U, and whose real carriers often hop as small polarons."}}, "run_times": {"this_property": ["r²SCAN+U single point with band energies, 4 runs (24 atoms, 96 k-points, spin-polarised): from 2.0 min (bands at 68 k-points) to 4.6 min (bands at 320 k-points) on 16 vCPUs, summing to 12 min.", "BoltzTraP2, band interpolation and Boltzmann transport (24 atoms, 26 bands, 336 irreducible k-points): 7 s on 4 vCPUs (AMD EPYC).", "Together these used 3.3 vCPU-hours."]}}